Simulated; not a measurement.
{"formula": "BaAg2HfS4", "space_group": "I222", "property": "band gap", "method": {"name": "HSE06, without phonons or spin–orbit coupling, but for the values that name the coupling", "program": "dft", "known_error": "In our tests on nine compounds of Cu with an early transition metal, HSE06 was usually too wide, by 0.3 eV on average, and in two such oxides of Ag it was within 0.25."}, "notes": ["HSE06's band edges were sought on its k-mesh, at points where the ground state's bands lie at or near their edges, and where its own levels pointed to a narrower gap. So a place that symmetry doesn't fix is usually taken from those bands, and is only rough.", "The change that spin–orbit coupling makes to the gap is from HSE06 made self-consistent with it.", "Coordinates of k are in the reciprocal axes of the conventional cell."], "structure": {"cell": {"a": 6.613, "b": 7.233, "c": 8.242}, "sites": [["Ag", "4i", 0, 0, 0.3249], ["Ba", "2b", 0.5, 0, 0], ["Hf", "2d", 0, 0.5, 0], ["S", "8k", 0.1981, 0.3025, 0.8292]], "relaxed_in": "r²SCAN+rVV10", "starting_structure": "a calculated one from the Alexandria database"}, "values": {"band_gap_eV": 1.83, "gap_type": "indirect", "valence_top_at": "zone-boundary point k = (0, 0, 1)", "conduction_bottom_at": "near k = (0.65, 0, 0)", "least_direct_gap_eV": 2.23, "least_direct_gap_at": "zone-boundary point k = (0, 0, 1)", "band_gap_with_spin_orbit_eV": 1.82, "least_direct_gap_with_spin_orbit_eV": 2.22}, "ground_state": {"method": "r²SCAN+rVV10", "program": "dft", "energy_above_hull_meV_per_atom": 72, "band_gap_eV": 1.3, "band_gap_with_spin_orbit_eV": 1.28, "magnetic_order": "none"}, "run_times": {"this_property": ["HSE06 single point with band energies, 2 runs (8 atoms): 13 s (3×3×3 k-mesh, bands at 1 k-point) and 44 s (96 k-points, bands at 2 k-points) on 16 vCPUs (AMD EPYC).", "HSE06+SOC single point with band energies (8 atoms, 3×3×3 k-mesh, bands at 1 k-point): 1.9 min on 16 vCPUs (AMD EPYC).", "Together these used 46 vCPU-minutes."]}}